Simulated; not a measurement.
{"formula": "MnGe2I6", "space_group": "P-31m", "property": "refractive index and optical absorption", "method": {"name": "r²SCAN+U+rVV10 by independent particles, moved to HSE06's gap, without excitons, local fields, phonons or spin–orbit coupling", "program": "dft", "known_error": "We have no test on magnets, and in our tests on 54 other crystals with direct gaps over 1.2 eV, it missed the refractive index measured below the gap by 3% on average."}, "notes": ["In a magnet one shift for all transitions is crude, and those within an ion's own shell, which colour many such crystals, are missing. Local fields would lower the index and the absorption most for light polarised perpendicular to its layers. In our tests on four layered semiconductors, that index less the one within the layers was 0.2 to 0.6 too high, so a large birefringence may be half the real one, and a small one many times too small or of the wrong sign. If p, d or f levels of I form a band edge, spin–orbit coupling mixes them, which can brighten a weak or forbidden transition, though not one that parity forbids, and can shrink the spread between polarisations.", "Spin–orbit coupling, which is left out, narrows the band gap by an estimated 0.10 eV, and may move the onsets by as much.", "The onsets share the error of HSE06's gap. We have no test on such magnets, and in our tests on 44 magnetic insulators of 3d metals HSE06 missed the measured gap by 0.7 eV on average.", "The remaining notes are on the crystal's structure and ground state.", "In our tests on five chlorides and bromides, the gap in r²SCAN with a U was up to 1.5 eV too narrow.", "With spin–orbit coupling a gap in r²SCAN+U+rVV10 is usually too narrow, so it needn't be nearer the real one than the gap without.", "r²SCAN+U+rVV10 can choose the wrong magnetic order, or give one to a crystal that really has none."], "caution": "The crystal's structure or ground state is in some doubt; see the notes after the results.", "structure": {"cell": {"a": 7.283, "c": 6.867}, "sites": [["Mn", "1a", 0, 0, 0], ["Ge", "2c", "1/3", "2/3", 0], ["I", "6k", 0.3257, 0, 0.2493]], "relaxed_in": "r²SCAN+U+rVV10 (U = 1.7 eV on Mn)", "starting_structure": "a calculated one from the Alexandria database"}, "values": {"refractive_index_at_long_wavelengths": 2.59, "electronic_permittivity": 6.73, "refractive_index_at_589_nm": 2.84, "refractive_index_at_589_nm_by_polarisation": {"across c": 2.9, "along c": 2.71}, "birefringence_at_long_wavelengths": 0.126, "birefringence_at_589_nm": 0.192, "abbe_number": 7.9, "onset_of_direct_absorption_at_1_per_μm_eV": 3.17, "onset_above_band_gap_eV": 0.14, "onset_of_direct_absorption_at_10_per_μm_eV": 3.31, "direct_absorption_at_589_nm_per_μm": 0, "efficiency_of_an_ideal_solar_cell_0.5_μm_thick_by_direct_absorption_percent": 3.1}, "ground_state": {"method": "r²SCAN+U+rVV10", "program": "dft", "energy_above_hull_meV_per_atom": 1, "magnetic_order": "antiferromagnetic"}, "notes_on_the_results": {"notes": ["Every transition is moved up by 0.42 eV, which makes the least direct gap 3.04 eV, as in HSE06. That is also its band gap, to within 0.02 eV.", "The transition across r²SCAN+U+rVV10's least direct gap is weak: its Kane energy 2|p|²/m is 0.93 eV, as a mean over polarisations (0.00 across c and 2.8 along c). That is summed over the 2 transitions within about 0.03 eV of the lowest. The first transition at that point whose mean Kane energy is 1 eV or more lies 0.38 eV higher.", "Some polarisation reaches 1 per μm at 3.09 eV, and at 3.23 eV all of them do, a spread of 0.14 eV. By axis, it is first reached at 3.23 eV across c and 3.09 eV along c.", "Up to 10 eV, the mean ε₂, smoothed by 0.1 eV, has peaks of 9.5 at 3.6 eV, 13 at 4.5 eV, 4.6 at 7.5 eV and 5.3 at 9.1 eV.", "Sunlight (AM1.5G) offers 1.7 mA/cm² above the band gap of 3.03 eV, of which a film 500 nm thick on a mirror, with no reflection at its front, absorbs 1.2. With only the radiative loss of a perfect absorber with that gap, a film's efficiency would be 3.1%.", "The remaining notes are on the crystal's structure and ground state.", "The ground state's band edges weren't searched for again with spin–orbit coupling, so its gap with that may be too wide."]}, "run_times": {"this_property": ["HSE06 single point with band energies (18 atoms, 12 k-points, bands at 5 k-points, spin-polarised): 2.3 min on 16 vCPUs (AMD EPYC).", "PBEsol+U single point (18 atoms, 2×2×2 k-mesh, spin-polarised): 14 s on 4 vCPUs (Intel Xeon Platinum 8488C).", "HSE06 single point (18 atoms, 12 k-points, spin-polarised): 27 s on 16 vCPUs (AMD EPYC).", "r²SCAN+U+rVV10 single point with independent-particle optics (18 atoms, 75 k-points, 263 bands, k·p interpolation between the k-points, spin-polarised): 78 s on 16 vCPUs (AMD EPYC).", "r²SCAN+U+rVV10 single point with independent-particle optics (18 atoms, 75 k-points, 1 k-point for the optics, 53 empty bands, spin-polarised): 24 s on 16 vCPUs (AMD EPYC).", "Together these used 72 vCPU-minutes."]}}